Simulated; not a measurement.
{"formula": "LaAuO3", "space_group": "Pbcm", "property": "lattice thermal conductivity", "of": {"temperature_K": 600}, "method": {"name": "the phonons' Boltzmann equation with three-phonon, four-phonon and isotope scattering, and wave-like tunnelling between branches, on forces from r²SCAN", "program": "The DFT code, phono3py 4.13 and FourPhonon 1.3, with our own scripts for the force constants", "known_error": "In our test of r²SCAN near 300 K on 44 crystals that are bonded in three dimensions, it lay typically 13% above single crystals' measured values and 50% above polycrystals', and one in ten was off by a factor of 2."}, "notes": ["The conductivity is a mean over directions, for the perfect lattice as it is at 0 K, whether or not that survives to this temperature.", "The force constants were fitted to the forces in 70 randomly displaced supercells, with Born charges found by perturbation theory with r²SCAN.", "The strongest bonds set the cubic forces' share, which says little of a loosely held atom.", "The carriers' medians are weighted by the heat that each mode carries, and that of the free path needn't be the product of the other two. These medians follow whichever modes still carry the heat, so more scattering can raise them.", "Branches are counted from the lowest at each wavevector.", "The phonons' mesh has 351 wavevectors, and a listed mode's share of the heat is that of all its equivalent wavevectors together. The modes nearest Γ also stand for the longer waves that the mesh misses, so their shares, and those of the lowest frequencies, depend on the mesh.", "Tunnelling between branches is in the conductivity, and is left out of the shares of the heat and of the medians.", "The grains' walls are taken to scatter every phonon. The values by axis within one grain have the bulk crystal's tunnelling.", "An element's sites are numbered in the order in which the structure lists them.", "Wavevectors q are in the reciprocal axes of the conventional cell.", "The values leave out spin–orbit coupling.", "The remaining notes are on the crystal's structure and ground state.", "In our tests on compounds of Rh, Ir, Pd, Pt or Au with oxygen or a halogen, the gap in r²SCAN was typically 30 to 50% narrower than HSE06's, which may itself be too wide."], "values": {"conductivity_W_per_m_K": 4.0, "conductivity_by_axis_W_per_m_K": {"a": 3.1, "b": 3.4, "c": 5.7}, "isotopically_pure_conductivity_W_per_m_K": 4.1, "conductivity_in_100_nm_grains_W_per_m_K": 2.8, "conductivity_by_axis_within_one_100_nm_grain_W_per_m_K": {"a": 1.9, "b": 2.4, "c": 4.1}, "frequency_below_which_heat_is_carried_in_100_nm_grains_cm-1": {"50%": 62, "90%": 153}, "percent_of_heat_by_the_lowest_three_branches_in_100_nm_grains": 49, "lattice_thermal_diffusivity_mm2_per_s": 1.6, "isochoric_heat_capacity_MJ_per_m3_K": 2.58, "heat_carriers": {"median_free_path_nm": 33, "median_speed_km_per_s": 2.3, "median_lifetime_ps": 11, "percent_of_heat_capacity_that_carries_half_the_heat": 0.77}, "frequency_below_which_heat_is_carried_cm-1": {"50%": 48, "90%": 128}, "percent_of_heat_by_frequency_cm-1": {"0 to 25": 20, "25 to 50": 32, "50 to 75": 21, "75 to 100": 13, "100 to 125": 4, "125 to 150": 3, "150 to 175": 1, "175 to 200": 0, "200 to 225": 0, "over 225": 5}, "percent_of_heat_by_branch": {"1": 22, "2": 25, "3": 16, "4": 7, "5": 8, "6": 3, "7 to 60": 20}, "modes_that_carry_the_most_heat": [{"branch": 3, "at": "q = (0, 0, 1/9)", "equivalent_wavevectors": 2, "frequency_cm-1": 38, "speed_km_per_s": 5.6, "lifetime_ps": 45, "percent_of_heat": 4.9}, {"branch": 1, "at": "q = (0, 1/3, 0)", "equivalent_wavevectors": 2, "frequency_cm-1": 20, "speed_km_per_s": 2.3, "lifetime_ps": 130, "percent_of_heat": 3.6}, {"branch": 2, "at": "q = (1/13, 0, 0)", "equivalent_wavevectors": 2, "frequency_cm-1": 14, "speed_km_per_s": 2.3, "lifetime_ps": 200, "percent_of_heat": 3.4}, {"branch": 2, "at": "q = (1/13, 1/3, 1/9)", "equivalent_wavevectors": 8, "frequency_cm-1": 33, "speed_km_per_s": 2.5, "lifetime_ps": 41, "percent_of_heat": 3.1}, {"branch": 2, "at": "q = (1/13, 0, 1/9)", "equivalent_wavevectors": 4, "frequency_cm-1": 23, "speed_km_per_s": 2.5, "lifetime_ps": 66, "percent_of_heat": 2.6}, {"branch": 3, "at": "q = (1/13, 0, 1/9)", "equivalent_wavevectors": 4, "frequency_cm-1": 43, "speed_km_per_s": 4.8, "lifetime_ps": 18, "percent_of_heat": 2.4}, {"branch": 3, "at": "q = (1/13, 0, 0)", "equivalent_wavevectors": 2, "frequency_cm-1": 26, "speed_km_per_s": 3.9, "lifetime_ps": 46, "percent_of_heat": 2.3}, {"branch": 1, "at": "q = (0, 1/3, 1/9)", "equivalent_wavevectors": 4, "frequency_cm-1": 24, "speed_km_per_s": 2.3, "lifetime_ps": 55, "percent_of_heat": 2.2}], "heat_capacity_weighted_anharmonic_linewidth_percent_of_frequency": 3.8, "cubic_forces_at_classical_thermal_displacements_percent_of_harmonic": 21, "four_phonon_percent_of_heat_carrying_phonons_scattering": 8, "tunnelling_percent_of_conductivity": 9}, "structure": {"cell": {"a": 4.045, "b": 13.111, "c": 5.705}, "sites": [["La", "4d", 0.235, 0.0818, 0.25], ["Au", "4d", 0.428, 0.8295, 0.25], ["O", "4c", 0.3311, 0.25, 0], ["O", "8e", 0.2438, 0.5795, 0.5061]], "relaxed_in": "r²SCAN", "starting_structure": "a measured one from the Crystallography Open Database"}, "ground_state": {"method": "r²SCAN", "program": "dft", "energy_above_hull_meV_per_atom": 0, "magnetic_order": "none"}, "notes_on_the_results": {"notes": ["The conductivity would be 8% higher without four-phonon scattering, and unchanged in the relaxation-time approximation.", "Our own correction for the longest sound waves, which phono3py's mesh samples poorly, gives 13% of the conductivity.", "Tunnelling isn't calculated again for the mean values without four-phonon scattering, with one isotope of each element and in grains, but is held at 0.35 W/(m K).", "By the fitted force constants, the lowest optical mode at Γ is 55 cm⁻¹, moving the atoms mostly along a, with 61% of its kinetic energy on La, 27% on Au and 11% on O (11% on O2); and the lowest mode of the waves that double the cell, at q = (0, 1/2, 0), is 30 cm⁻¹, moving the atoms mostly along a, with 49% of its kinetic energy on Au, 38% on La and 12% on O. Under 40 cm⁻¹ the fit can be off by tens of cm⁻¹, and can hide a weak instability.", "A separate calculation of its harmonic spectrum, by frozen waves, found no imaginary mode at its own wavevectors."]}, "run_times": {"this_property": ["Drawing of randomly displaced supercells: 2 s on 4 vCPUs (AMD EPYC).", "r²SCAN single point, 52 runs: from 12 s (80 atoms, 3 k-points) to 35 s (100 atoms, 6 k-points) on 16 vCPUs (AMD EPYC), summing to 14 min.", "r²SCAN single point, 22 runs: from 20 s (60 atoms, 3 k-points) to 33 s (80 atoms, 2 k-points) on 4 vCPUs (AMD EPYC), summing to 9.8 min.", "r²SCAN DFPT permittivity and Born charges with their ground state (20 atoms, 48 k-points, further k-points of its own for the field's response): 32 s on 16 vCPUs (AMD EPYC).", "phono3py and FourPhonon, phonon Boltzmann transport with three-phonon scattering and randomly sampled four-phonon processes, after a fit of force constants to given forces (20 atoms, 351 three-phonon q-points): 4.0 min on 16 vCPUs (Intel Xeon).", "Together these used 5.7 vCPU-hours."]}}